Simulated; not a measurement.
{"formula": "K3Y3PuS8", "space_group": "R-3m", "property": "band gap", "method": {"name": "HSE06, without phonons or spin–orbit coupling", "program": "dft", "known_error": "We have no test on such magnets, and in our tests on four magnetic dioxides of actinides HSE06 missed the measured gap by 0.3 eV on average."}, "notes": ["The least direct gap is taken within one spin.", "Spin–orbit coupling, which is left out, splits a partly filled f shell, and may change this gap markedly.", "Coordinates of k are in the reciprocal axes of the conventional cell.", "The remaining notes are on the crystal's structure and ground state.", "A partly filled 5f shell has several states in r²SCAN, and a calculation can end in one that is up to 0.1 eV per atom above the lowest, with another gap and another ranking of the magnetic orders.", "r²SCAN puts the filled 5f levels of plutonium too high and the empty ones too low, so the real gap may be much wider than r²SCAN's.", "r²SCAN+rVV10 can choose the wrong magnetic order, or give one to a crystal that really has none."], "caution": "The crystal's structure or ground state is in some doubt; see the notes after the results.", "structure": {"cell": {"a": 8.009, "c": 22.028}, "sites": [["K", "9d", 0.5, 0, 0.5], ["Y", "9e", 0.5, 0, 0], ["Pu", "3a", 0, 0, 0], ["S", "6c", 0, 0, 0.2656], ["S", "18h", 0.1641, 0.8359, 0.0662]], "relaxed_in": "r²SCAN+rVV10", "starting_structure": "a calculated one from the Alexandria database"}, "values": {"band_gap_eV": 2.03, "gap_type": "indirect", "valence_top_at": "Γ", "conduction_bottom_at": "zone-boundary point k = (0, 0.5, 1)", "least_direct_gap_eV": 2.18, "least_direct_gap_at": "zone-boundary point k = (0, 0, 1.5)", "band_gap_with_spin_orbit_eV": null}, "ground_state": {"method": "r²SCAN+rVV10", "program": "dft", "energy_above_hull_meV_per_atom": 24, "band_gap_eV": 0.85, "band_gap_with_spin_orbit_eV": 0.65, "magnetic_order": "ferromagnetic", "kind_of_order_is_decided_in_this_method": false}, "notes_on_the_results": {"notes": ["Both edges belong to the majority spin.", "HSE06 with spin–orbit coupling isn't set up here for magnets. The change that the coupling makes in r²SCAN+rVV10 would leave a gap of 1.83 eV, but what it does to this partly filled shell there needn't hold in HSE06.", "The remaining notes are on the crystal's structure and ground state.", "The ground state's moments on plutonium are the spins alone, without the orbital moments that spin–orbit coupling brings. The real moments on plutonium, and their order, may be quite different, or they may vanish.", "The magnetic order is undecided, since the lowest states are too close to rank with confidence.", "The gap depends on the order: in r²SCAN+rVV10 and on the same k-points, another state, with opposed spins and no net moment, has a gap that is 0.15 eV wider.", "A run with spin–orbit coupling can settle in several states, so it was started both afresh and from the saved density of a run without the coupling. The start from the density gives the values with the coupling, since it ended 40 meV per Pu atom below the fresh start, which had a gap of 0.94 eV. These starts can't rule out a still lower state. Each run that read the density was on the DFT code, and its time includes a repeat of the run that saved it."]}, "run_times": {"this_property": ["HSE06 single point with band energies, 2 runs (15 atoms, 3×3×3 k-mesh, bands at 6 k-points, spin-polarised): 13 to 14 min each on 16 vCPUs (Intel Xeon).", "PBEsol+U single point, 3 runs (15 atoms, 9 k-points, spin-polarised): 17 to 80 s each on 4 vCPUs (Intel Xeon), summing to 2.3 min.", "PBEsol+U search for the lowest filling of the orbitals (15 atoms, 9 k-points, spin-polarised, light settings): 3.1 min on 4 vCPUs (Intel Xeon).", "Together these used 7.6 vCPU-hours."]}}